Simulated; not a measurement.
{"formula": "RbSbBrF3", "space_group": "P-1", "property": "surface energy and band edges", "of": {"face": "(1 -1 0)", "termination": "F, with Sb at 0.86 Å beneath it as cut"}, "method": {"name": "r²SCAN on a slab, with HSE06 for the band edges that are marked so", "program": "dft", "known_error": "In our tests on ten faces, ionisation energies were on average 0.4 eV off in HSE06 and 0.8 in r²SCAN, and up to 1.1 and 1.7 too low (MgO), and seven faces' affinities 0.3 and 0.4 eV off on average, and up to 0.9 and 1.2; the surface energy is untested."}, "notes": ["The cut isn't flat, but goes round some atoms.", "The cut breaks 6.3 Rb–F (2.82 to 2.92 Å) and 3.1 Rb–Br (3.60 Å) bonds per nm², besides 3.1 Sb–F (2.82 Å) contacts, for the two new faces together.", "The slab is bare and stoichiometric. A learned potential (PET-OMat) chose its cut and starting positions, from which r²SCAN relaxed it, with its middle held. A reconstruction may have been missed.", "The values leave out spin–orbit coupling.", "The remaining notes are on the crystal's structure and ground state.", "The gap of a halide in r²SCAN is typically 25 to 35% too narrow, by our tests."], "caution": "Some of these results are doubtful; see the notes after them.", "values": {"surface_energy_J_per_m2": 0.14, "ionisation_energy_eV": 6.33, "electron_affinity_eV": 2.14, "ionisation_energy_hse06_eV": 6.74, "electron_affinity_hse06_eV": 1.97, "gap_at_face_eV": 4.19, "tensile_surface_stress_averaged_over_directions_N_per_m": 0.2, "outer_atoms_move_out_from_slab_middle_A": {"F": -0.1}}, "structure": {"cell": {"a": 4.494, "b": 7.7, "c": 8.97, "alpha": 110.45, "beta": 100.04, "gamma": 104.07}, "sites": [["Rb", "2i", 0.0148, 0.189, 0.3504], ["Sb", "2i", 0.314, 0.6608, 0.2078], ["Br", "2i", 0.437, 0.2675, 0.0714], ["F", "2i", 0.2209, 0.2584, 0.6988], ["F", "2i", 0.305, 0.6232, 0.415], ["F", "2i", 0.3962, 0.9446, 0.3189]], "relaxed_in": "r²SCAN", "starting_structure": "a measured one from the Crystallography Open Database", "slab": {"atoms": 60, "thickness_A": 21.2, "surface_cell": {"a": 7.92, "b": 8.97, "gamma": 116.0}}}, "ground_state": {"method": "r²SCAN", "program": "dft", "energy_above_hull_meV_per_atom": 0, "magnetic_order": "none"}, "notes_on_the_results": {"notes": ["The face is weakly bound and r²SCAN lacks long-range dispersion forces, so its surface energy may be too low."]}, "run_times": {"this_property": ["The learned potential PET-OMat, first guess at the structure, which DFT may not use (12 atoms): 15 s on 4 vCPUs (AMD EPYC).", "The learned potential PET-OMat, screening and relaxations of candidate slabs, 3 runs (at most 128 atoms): from 40 s (1 face) to 6.5 min (14 faces) on 16 vCPUs (AMD EPYC), summing to 8.3 min.", "r²SCAN relaxation in a fixed cell, 10 runs (cell with vacuum): from 8 s (24 atoms, 12 k-points, 6 steps) to 56 s (36 atoms, 6 k-points, 7 steps) on 16 vCPUs, summing to 3.5 min.", "r²SCAN single point, 11 runs (cell with vacuum): from 5 s (24 atoms, 15 k-points) to 37 s (60 atoms, 9 k-points) on 16 vCPUs, summing to 2.0 min.", "r²SCAN single point, 7 runs: from 9 s (12 atoms, 45 k-points) to 26 s (24 atoms, 6 k-points, cell with vacuum) on 4 vCPUs (Intel Xeon), summing to 2.0 min.", "r²SCAN single point with band energies, 5 runs (cell with vacuum): from 22 s to 79 s (both of those: 36 atoms, 15 k-points, bands at 35 k-points) on 16 vCPUs, summing to 3.9 min.", "r²SCAN single point with band energies, 2 runs (12 atoms, bands at 1 k-point): 7 s (24 k-points) and 10 s (40 k-points) on 4 vCPUs (Intel Xeon).", "HSE06 single point with band energies (12 atoms, 24 k-points, bands at 5 k-points): 9 s on 16 vCPUs (AMD EPYC).", "HSE06 single point, 5 runs (cell with vacuum): from 15 s (24 atoms, 6 k-points) to 74 s (36 atoms, 4 k-points) on 16 vCPUs, summing to 2.4 min.", "Together these used 5.6 vCPU-hours.", "These runs were for 5 cuts of its faces together."]}}